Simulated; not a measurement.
{"formula": "CuAgSn", "space_group": "F-43m", "property": "Mössbauer parameters", "of": {"nucleus": "119Sn"}, "method": {"name": "r²SCAN", "program": "dft", "known_error": "In our tests its isomer shifts missed 27 measured ones by 0.12 mm/s on average, and its splittings were typically a quarter off, and too large for tin(II)."}, "notes": ["The parameters are for atoms at rest. Velocities are for the γ ray of 23.87 keV.", "The isomer shift is against CaSnO₃ or SnO₂, from the density at the nucleus by a straight line that is fitted to the measured shifts of 27 sites. How well it ranks similar crystals hasn't been tested.", "The values leave out spin–orbit coupling.", "The remaining notes are on the crystal's structure and ground state.", "r²SCAN puts grey tin, the reference for Sn, about 0.1 eV per atom too far below white tin, the metal (against the real difference in Mehl et al., arXiv:2010.07168). So a metal's formation energy can be about 0.1 eV too high for each Sn atom, as our fit to measured intermetallics also finds, with a wide scatter. That changes its energy above the hull only where elemental Sn is a competing phase."], "values": {"sites": {"Sn": {"isomer_shift_mm_per_s": 2.05, "quadrupole_splitting_mm_per_s": 0}}}, "structure": {"cell": {"a": 6.124}, "sites": [["Cu", "4a", 0, 0, 0], ["Ag", "4c", 0.25, 0.25, 0.25], ["Sn", "4d", 0.75, 0.75, 0.75]], "relaxed_in": "r²SCAN", "starting_structure": "a calculated one from the Open Quantum Materials Database"}, "ground_state": {"method": "r²SCAN", "program": "dft", "energy_above_hull_meV_per_atom": 86, "magnetic_order": "none"}, "notes_on_the_results": {"notes": ["By Löwdin's projections, Sn's valence shell holds 1.65 s and 3.08 p electrons. These counts move charge from anions to cations, so they compare only between sites with like neighbours, and to about 0.03 electron. In a few test crystals an s electron was worth about +3.6 mm/s of shift, and a p electron −0.4."]}, "run_times": {"this_property": ["r²SCAN single point with electric field gradients, 2 runs (3 atoms): 16 s (19×19×19 k-mesh) and 31 s (26×26×26 k-mesh) on 4 vCPUs (AMD EPYC).", "r²SCAN single point (3 atoms, 15×15×15 k-mesh): 12 s on 4 vCPUs (AMD EPYC).", "Together these used 3.9 vCPU-minutes."]}}